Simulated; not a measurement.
{"formula": "SrSnF6", "space_group": "Fm-3m", "property": "point defect", "of": {"defect": "Sb on Sn's site"}, "method": {"name": "r²SCAN supercell at one k-point, searched from several starting structures in PBEsol, relaxed in VASP, given its energies by single points in our DFT code, corrected for its size, and set against HSE06's band edges", "program": "VASP 6.6.1 for the supercells' structures, with our DFT code for their energies, our DFT code for the band edges and the permittivity, and pydefect 0.10.1 for the correction", "known_error": "Twenty donors' levels were 0.15 eV from measured ones on average, but the seven deeper than 0.1 eV were 0.4 off and the worst 1.4; formation energies were 0.5 eV off for Schottky and Frenkel pairs, nearly all in halides, and a like calculation of neutral oxygen vacancies was 0.8 eV off. All those tests but the oxygen vacancies' had VASP's energies for the supercells, and not our DFT code's. The cells weren't relaxed again in our DFT code, which would usually change the energies only slightly. A capture's relaxation and emission peak are more sensitive to that."}, "notes": ["Charges from +1 to −1 were calculated, in a supercell of 48 atoms whose images lie 10.7 Å apart. There, at one mean-value k-point, away from Γ, VASP relaxed ten defect structures with PBEsol, and then, with r²SCAN, the best at each charge that the defect held. A relaxation stops, often at its first step in the second functional, once it is predicted to gain under 4 meV more in the first or 8 meV in the second, and that gain is counted. One that runs out of steps may have up to 50 meV left. The size correction (after Kumagai and Oba) uses a static permittivity of 4.3.", "The remaining notes are on the crystal's structure and ground state.", "The gap of a halide in r²SCAN is typically 25 to 35% too narrow, by our tests."], "caution": "Some of these results are doubtful; see the notes after them.", "values": {"host_band_gap_eV": 8.1, "stable_charges": [1, 0, -1], "transition_levels": [{"charges": "+1/0", "above_valence_band_eV": 5.68, "below_conduction_band_eV": 2.42}, {"charges": "0/-1", "above_valence_band_eV": 5.87, "below_conduction_band_eV": 2.23}], "formation_energy_with_fermi_level_at_valence_band_top_eV": {"+1": -4.25, "0": 1.42, "-1": 7.29}, "formation_energy_with_fermi_level_in_mid_gap_eV": -0.21, "growth_for_these_energies": {"favours_the_defect": "most", "chemical_potentials_from_elements_at_0_K_eV": {"Sb": -2.31, "Sn": -3.38}, "in_equilibrium_with": ["solid SrSbF₇ (structure by analogy)", "solid SrSbF₅ from the Materials Project"]}, "unpaired_electrons": {"+1": 0, "0": 1, "-1": 0}, "capture_of_a_carrier": {"charge_before": 0, "captures": "hole", "zero_phonon_line_eV": 5.68, "relaxation_energy_eV": 1.96, "mean_phonon_energy_meV": 68, "huang_rhys_factor": 28.7, "classical_barrier_to_nonradiative_capture_eV": 1.76, "emission_peak_if_radiative_eV": 3.71, "emission_width_at_300_K_eV": 0.93}}, "structure": {"cell": {"a": 8.756}, "sites": [["Sr", "4a", 0, 0, 0], ["Sn", "4b", 0.5, 0.5, 0.5], ["F", "24e", 0.275, 0, 0]], "relaxed_in": "r²SCAN", "starting_structure": "a calculated one, made by putting other elements into a structure from the Materials Project or the Crystallography Open Database and relaxing it with the learned potential PET-OMat"}, "ground_state": {"method": "r²SCAN", "program": "our DFT code", "energy_above_hull_meV_per_atom": 16, "magnetic_order": "none"}, "notes_on_the_results": {"notes": ["Aligned by the mean electrostatic potential, HSE06's valence-band top lies 1.13 eV below r²SCAN's, and its conduction-band bottom 0.24 eV above r²SCAN's, whose gap is 6.72 eV with the supercell's settings. These values leave out spin–orbit coupling, which hardly changes the ground state's gap. Unless it is said below, a deep level stays put while those edges move, so its depth changes by that edge's shift.", "The formation energies and levels are from single points in our DFT code with r²SCAN, at the same k-point, on the structures that VASP relaxed: the perfect cell's and the defect's at charges of +1, 0 and −1. The elements' energies are our DFT code's too, as the chemical potentials are. The structures, the spins, the orbitals that decide which states count and the relaxation that follows a capture are VASP's. So are r²SCAN's own gap and band edges above, and the energy by which the perfect crystal traps a carrier, which therefore compares only roughly with the energies here.", "At a charge of +1, it has 6 F at 1.89 Å, where Sn had 6 F at 1.97 Å. At a charge of 0, with one unpaired electron and 39% of the atoms' spin on one Sb, it has 6 F at 2.02 Å, where Sn had 6 F at 1.97 Å. At a charge of −1, it has 6 F at 2.02 to 2.42 Å, where Sn had 6 F at 1.97 Å, and 2 F atoms have moved 0.8 to 0.9 Å off their sites.", "At a charge of 0 the defect can capture a hole from the valence-band top, which frees 5.68 eV. The atoms then move, by 2.1 amu^½ Å in mass-weighted distance, and give 1.96 eV to phonons, so the emission peaks at 3.71 eV. Of that relaxation, 0.58 eV is the correction for the cell's size, mostly for the ions' polarisation beyond it. The motion and its forces are only those within the cell. By the forces that set off that motion, the phonons' mean energy is 68 meV, and so the Huang–Rhys factor is 29. That makes the band 0.86 eV wide at half its height in the cold, and 0.93 eV at 300 K. The two states' parabolas cross 1.8 eV up, which is the classical barrier to capture without light. Any error in HSE06's gap passes into these energies. Stiff modes rule the phonons' mean energy, so the Huang–Rhys factor is a lower bound. The hole is taken from its band's edge, though by this method it first traps itself in this crystal, by 1.79 eV, which would lower the zero-phonon line by as much. In our tests in GaN, this method's emission peaks were 0.15 to 0.9 eV too low.", "F₂ is taken as no richer than at 1000 K and 1 bar, and all else is at 0 K. With the Fermi level less than 4.25 eV above the valence-band top, or less than 0.80 eV below the conduction-band bottom, its energy is below zero, so it would form until it had pushed the Fermi level back.", "The charge 0 is stable by only 0.10 eV, which is within this method's error, so it may not be stable at all. Only the nearest neighbours are listed, so longer bonds may be left out. HSE06 often makes so wide a gap too narrow, by a few tenths of an eV or, in the widest, by over 2 eV, so levels may lie further from one edge or both than is given, and one just inside the true gap may be missed. The edges' error also passes into the formation energies of charged states, and of those with a shallow or localised carrier.", "The remaining notes are on the crystal's structure and ground state.", "The crystal lies 16 meV per atom above another structure of this formula, one from our own calculations in space group P4_2/m."]}, "run_times": {"this_property": ["Our DFT code, HSE06 single point (8 atoms, 3×3×3 k-mesh): 7 s on 16 vCPUs (AMD EPYC).", "Our DFT code, r²SCAN single point with band energies (8 atoms, 5×5×5 k-mesh, bands at 4 k-points): 7 s on 4 vCPUs (AMD EPYC).", "Our DFT code, r²SCAN DFPT Γ-point phonons, permittivity and Born charges with their ground state (8 atoms, 4×4×4 k-mesh, further k-points of its own for the field's response): 36 s on 4 vCPUs (AMD EPYC).", "pydefect, finite-size charge corrections, 11 runs: 2 s each on 4 vCPUs (AMD EPYC), summing to 22 s.", "Our DFT code, r²SCAN single point, 4 runs (48 atoms, 1 k-point): from 26 s (charged cell) to 57 s (spin-polarised) on 4 vCPUs (Intel Xeon), summing to 2.4 min.", "Its runs, timed or not, include those on the perfect crystal, and any on an element, but not those behind its hull of competing phases."]}}